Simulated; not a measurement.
{"series": "The residual resistivity of RhAl (CsCl type) with Ni on sites of Rh", "what_changes": "their number", "about": "These values are gathered from the members' own records, and the series may have further members that aren't given here. A pair of members is compared in the methods that have both. The methods disagree on it if two put it in opposite orders, each by more than any stated margin, and it's otherwise too close to tell if one is within that margin. Signs are counted likewise. A percentage is null where the mean size is within the margin. Agreement between methods doesn't show that they're right.", "quantities": [{"quantity": "the residual resistivity, in µΩ·cm", "methods_and_checks": ["The Kubo–Greenwood formula on plane-wave DFT in VASP, with our own extrapolation from an added scattering rate η to none, in three random supercells of about 200 sites, with their atoms at rest after relaxations by a learned potential and then PBEsol. The cells' scatter leaves a value unsure by several per cent or more, in all the methods alike, so close members' order is unsure. We didn't calculate whether a crystal would hold so much disorder. We compared about 680 of our results with about 3 defects for each 100 sites, in PBEsol, with the dilute limit by another method and program, which they needn't match exactly. In hosts with ample carriers, about 530 defects with no spin gave a median of 0.99 times that limit, with four fifths between 0.78 and 1.22 times, and all between 0.3 and 2.5. Another 70 weak scatterers, whose limit is under 5 µΩ·cm, gave 0.8 to 2.3 times, and 34 that were run with spin 0.2 to 1.9. In semimetals and other hosts with few carriers, 46 gave 0.1 to 3.3 times. That leaves out the cases that we call unresolved and ten whose guests lay in another place, and no larger amount was compared. The functionals share these errors, so their spread is no bound on them. This method narrowly passed its lab check on crystals. r²SCAN (or PBEsol, for three with moments) was off by a factor of 1.32 on average, where our limit for passing is 1.35, against the measured residual resistivities of 21 crystals with 2 to 26% of vacancies or solutes. It gave 0.6 to 1.3 times the measured value, but 3.5 times for one nitride whose perfect crystal is unstable. It put in the right order all ten pairs that differ only in amount, and whose measured values differ by over 20%. None had interstitials or exchanged atoms, and none was of NiAl, TiN, Ru, Mo, Rh or Ir."], "members": [{"member": "2.8 for each 100 of all its sites, which is 6% of its Rh sites", "note": "In r²SCAN, PBEsol and LDA a higher range of η moves the value by over 20%.", "r²SCAN": 13.5, "PBEsol": 13.0, "LDA": 12.9}, {"member": "11.8 for each 100 of all its sites, which is 24% of its Rh sites", "r²SCAN": 37.2, "PBEsol": 33.1, "LDA": 31.9}], "agreement": {"margin": 2.0, "all methods": {"on_each_member's_sign": {"agree": 2, "disagree": 0}, "on_each_pair's_order": {"agree": 1, "disagree": 0}}, "PBEsol against r²SCAN": {"on_each_member's_sign": {"agree": 2, "disagree": 0}, "on_each_pair's_order": {"agree": 1, "disagree": 0}, "mean_difference": -2.3, "mean_absolute_difference_as_percent_of_the_mean_size": 9.1, "mean_absolute_difference_in_changes_between_members_as_percent_of_their_mean_size": 15.2}, "LDA against r²SCAN": {"on_each_member's_sign": {"agree": 2, "disagree": 0}, "on_each_pair's_order": {"agree": 1, "disagree": 0}, "mean_difference": -2.95, "mean_absolute_difference_as_percent_of_the_mean_size": 11.6, "mean_absolute_difference_in_changes_between_members_as_percent_of_their_mean_size": 19.8}}}]}